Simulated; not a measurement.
{"formula": "CuWO4", "space_group": "P-1", "property": "lattice thermal conductivity", "of": {"temperature_K": 600}, "method": {"name": "the phonons' Boltzmann equation with three-phonon, four-phonon and isotope scattering but none by spins, and wave-like tunnelling between branches, on forces from r²SCAN", "program": "The DFT code, phono3py 4.13 and FourPhonon 1.3, with our own scripts for the force constants", "known_error": "In our test of r²SCAN near 300 K on 7 crystals with such strongly damped phonons, it was typically a factor of 1.4 from the measured value, and mostly too low. None of those was a metal or a magnet, or held hydrogen."}, "notes": ["The crystal is taken as perfectly ordered, and any mixing of its elements on one kind of site, as in a solid solution, would usually lower the conductivity, and greatly if their masses differ widely.", "The conductivity is a mean over directions, for the perfect lattice as it is at 0 K, whether or not that survives to this temperature.", "The force constants were fitted to the forces in 70 randomly displaced supercells, with Born charges found by perturbation theory with PBEsol+U, on the crystal as relaxed in that, with a U of 7 eV on Cu and 6.2 eV on W.", "The forces are those of the antiferromagnetic state that was calculated, at 0 K. Heat that the spins carry is left out, and so is their scattering of phonons. That scattering would lower the lattice's part, above all where the spins are disordered. In our test at 300 K, MnF₂, MnO and MnTe, and NiO and Fe₂O₃ with a U, came out at 0.7 to 1.4 times their measured conductivities, but Cr₂O₃ at 3.4 times.", "The strongest bonds set the cubic forces' share, which says little of a loosely held atom.", "The carriers' medians are weighted by the heat that each mode carries, and that of the free path needn't be the product of the other two. These medians follow whichever modes still carry the heat, so more scattering can raise them.", "The carriers' speed along a direction is only its part that way, and the figures that name no direction are of the mean.", "Branches are counted from the lowest at each wavevector.", "The phonons' mesh has 693 wavevectors, and a listed mode's share of the heat is that of all its equivalent wavevectors together. The modes nearest Γ also stand for the longer waves that the mesh misses, so their shares, and those of the lowest frequencies, depend on the mesh. The four-phonon rates are sampled at random, so the lifetime and share of a mode that is scattered mostly that way can be far off.", "Tunnelling between branches is in the conductivity, and is left out of the shares of the heat and of the medians.", "The heat capacity and the diffusivity too are the vibrations' alone.", "Wavevectors q are in the reciprocal axes of the conventional cell.", "The values leave out spin–orbit coupling.", "The remaining notes are on the crystal's structure and ground state.", "A crystal with this formula and space group has been made, but this one began from another, predicted structure, and needn't have the same arrangement of atoms.", "r²SCAN can choose the wrong magnetic order, or give one to a crystal that really has none."], "caution": "Some of these results are doubtful; see the notes after them.", "values": {"conductivity_W_per_m_K": 2.7, "conductivity_by_axis_W_per_m_K": {"a": 2.6, "b": 2.4, "c": 2.6}, "principal_conductivities_W_per_m_K": [1.7, 2.6, 3.9], "isotopically_pure_conductivity_W_per_m_K": 2.7, "conductivity_in_100_nm_grains_W_per_m_K": 2.2, "conductivity_by_axis_within_one_100_nm_grain_W_per_m_K": {"a": 2.0, "b": 1.8, "c": 2.2}, "frequency_below_which_heat_is_carried_in_100_nm_grains_cm-1": {"50%": 53, "90%": 281}, "percent_of_heat_by_the_lowest_three_branches_in_100_nm_grains": 75, "lattice_thermal_diffusivity_mm2_per_s": 1.0, "isochoric_heat_capacity_MJ_per_m3_K": 2.66, "heat_carriers": {"median_free_path_nm": 17, "median_speed_km_per_s": 2.5, "median_lifetime_ps": 6.2, "percent_of_heat_capacity_that_carries_half_the_heat": 0.81}, "heat_carriers_along_the_best_direction": {"median_speed_km_per_s": 2.1, "median_lifetime_ps": 6.1, "percent_of_heat_capacity_that_carries_half_the_heat": 0.48}, "heat_carriers_along_the_worst_direction": {"median_speed_km_per_s": 1.5, "median_lifetime_ps": 6.9, "percent_of_heat_capacity_that_carries_half_the_heat": 0.48}, "frequency_below_which_heat_is_carried_cm-1": {"50%": 47, "90%": 235}, "percent_of_heat_by_frequency_cm-1": {"0 to 50": 56, "50 to 100": 26, "100 to 150": 5, "150 to 200": 2, "200 to 250": 2, "250 to 300": 3, "300 to 350": 1, "350 to 400": 0, "400 to 450": 0, "450 to 500": 1, "over 500": 5}, "percent_of_heat_by_branch": {"1": 24, "2": 33, "3": 24, "4": 1, "5": 1, "6": 2, "7 to 36": 15}, "modes_that_carry_the_most_heat": [{"branch": 2, "at": "q = (0, 1/9, 0)", "equivalent_wavevectors": 2, "frequency_cm-1": 17, "speed_km_per_s": 2.5, "lifetime_ps": 120, "percent_of_heat": 3.8}, {"branch": 2, "at": "q = (1/11, 1/9, 0)", "equivalent_wavevectors": 2, "frequency_cm-1": 16, "speed_km_per_s": 3.9, "lifetime_ps": 42, "percent_of_heat": 3.5}, {"branch": 3, "at": "q = (1/11, 1/9, 0)", "equivalent_wavevectors": 2, "frequency_cm-1": 26, "speed_km_per_s": 3.5, "lifetime_ps": 36, "percent_of_heat": 2.4}, {"branch": 3, "at": "q = (0, 1/9, 1/7)", "equivalent_wavevectors": 2, "frequency_cm-1": 47, "speed_km_per_s": 5.6, "lifetime_ps": 11, "percent_of_heat": 2.0}, {"branch": 3, "at": "q = (1/11, 0, 0)", "equivalent_wavevectors": 2, "frequency_cm-1": 34, "speed_km_per_s": 5.7, "lifetime_ps": 10.0, "percent_of_heat": 1.6}, {"branch": 2, "at": "q = (0, 0, 1/7)", "equivalent_wavevectors": 2, "frequency_cm-1": 21, "speed_km_per_s": 2.9, "lifetime_ps": 32, "percent_of_heat": 1.6}, {"branch": 3, "at": "q = (0, 0, 1/7)", "equivalent_wavevectors": 2, "frequency_cm-1": 40, "speed_km_per_s": 5.0, "lifetime_ps": 10, "percent_of_heat": 1.5}, {"branch": 1, "at": "q = (1/11, 0, 0)", "equivalent_wavevectors": 2, "frequency_cm-1": 14, "speed_km_per_s": 2.5, "lifetime_ps": 46, "percent_of_heat": 1.5}], "heat_capacity_weighted_anharmonic_linewidth_percent_of_frequency": 4.7, "cubic_forces_at_classical_thermal_displacements_percent_of_harmonic": 20, "four_phonon_percent_of_heat_carrying_phonons_scattering": 15, "tunnelling_percent_of_conductivity": 15}, "structure": {"cell": {"a": 4.912, "b": 5.89, "c": 6.534, "alpha": 74.04, "beta": 91.72, "gamma": 70.98}, "sites": [["Cu", "2i", 0.1516, 0.2895, 0.1913], ["W", "2i", 0.3284, 0.3462, 0.6414], ["O", "2i", 0.0522, 0.2828, 0.4793], ["O", "2i", 0.1513, 0.3783, 0.8838], ["O", "2i", 0.4145, 0.957, 0.2545], ["O", "2i", 0.4515, 0.4478, 0.3432]], "relaxed_in": "r²SCAN", "starting_structure": "a calculated one from the Alexandria database"}, "ground_state": {"method": "r²SCAN", "program": "dft", "energy_above_hull_meV_per_atom": 45, "magnetic_order": "antiferromagnetic"}, "notes_on_the_results": {"notes": ["The direction of the lowest principal value lies 35° from b.", "The conductivity would be 17% higher without four-phonon scattering, and 1% lower in the relaxation-time approximation.", "Our own correction for the longest sound waves, which phono3py's mesh samples poorly, gives 12% of the conductivity.", "The grains' walls are taken to scatter every phonon. The conductivity in grains includes 0.40 W/(m K) of tunnelling, which was calculated again with the walls' scattering added to the modes' widths. The values by axis within one grain include tunnelling.", "Tunnelling isn't calculated again for the mean values without four-phonon scattering and with one isotope of each element, but is held at 0.40 W/(m K).", "By the fitted force constants, the lowest optical mode at Γ is 101 cm⁻¹, with 58% of its kinetic energy on W and 34% on Cu; and the lowest mode of the waves that double the cell, at q = (0, 0, 1/2), is 24 cm⁻¹, with 68% of its kinetic energy on W and 22% on O. Under 40 cm⁻¹ the fit can be off by tens of cm⁻¹, and can hide a weak instability. A mode can be low because its atoms are heavy, so these shares needn't show which atom is held most loosely.", "At 600 K its phonons are strongly damped. Heat then also shifts their frequencies, which is left out, and can change the value by a third or more.", "A separate calculation of its harmonic spectrum, by frozen waves, found no imaginary mode at its own wavevectors.", "The remaining notes are on the crystal's structure and ground state.", "Another structure of this formula, a measured one (COD 2101692) in space group P-1 too but with its atoms arranged differently, lies 40 meV per atom below the crystal.", "Without a U, the gap in r²SCAN of a compound with moments on an open d shell can be several times too narrow."]}, "run_times": {"this_property": ["Drawing of randomly displaced supercells: 2 s on 4 vCPUs (Intel Xeon).", "r²SCAN single point, 74 runs (spin-polarised): from 20 s (72 atoms, 2×2×2 k-mesh) to 3.3 min (120 atoms, 6 k-points) on 16 vCPUs, summing to 90 min.", "PBEsol+U single point, 4 runs (24 atoms, spin-polarised): from 9 s (18 k-points, light settings) to 32 s (30 k-points) on 4 vCPUs, summing to 77 s.", "PBEsol+U single point (24 atoms, 140 k-points, spin-polarised): 36 s on 16 vCPUs (AMD EPYC).", "PBEsol+U search for the lowest filling of the orbitals, 2 runs (24 atoms, 9 k-points, spin-polarised, light settings): 10 to 34 s each on 4 vCPUs.", "PBEsol+U relaxation (24 atoms, 30 k-points, spin-polarised, 8 steps): 14 s on 16 vCPUs (AMD EPYC).", "PBEsol+U single point with band energies, 3 runs (24 atoms, 140 k-points, spin-polarised): from 23 s (bands at 15 k-points) to 34 s (bands at 128 k-points) on 16 vCPUs (AMD EPYC), summing to 90 s.", "PBEsol+U DFPT permittivity and Born charges with their ground state (24 atoms, 50 k-points, further k-points of its own for the field's response, spin-polarised): 3.2 min on 16 vCPUs (Intel Xeon).", "phono3py and FourPhonon, phonon Boltzmann transport with three-phonon scattering and randomly sampled four-phonon processes, after a fit of force constants to given forces (12 atoms, 693 three-phonon q-points): 8.2 min on 16 vCPUs (Intel Xeon).", "Together these used 28 vCPU-hours."]}}